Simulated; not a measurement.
{"title": "H(g) + H* → H₂(g), at a surface P atom on H-covered In₀.₅Ga₀.₅P(001)-2×2", "sort": "abstraction by a radical", "process": "epitaxy on In₀.₅Ga₀.₅P from the vapour, or its doping, pretreatment or contamination", "equation": "H(g) + H* → H₂(g)", "surface": "H-covered In₀.₅Ga₀.₅P(001)-2×2: rows of P dimers. One atom of each dimer bears H. The site is a surface P atom. In the equation, * marks a group on the surface.", "molecules": ["atomic hydrogen"], "series": [{"series": "abstraction by a radical, as the crystal changes (reaction: H(g) + H* → H₂(g); face: (001)-2×2; cover of the other sites: H; at a surface P atom)", "what_changes": "the crystal", "here": "In₀.₅Ga₀.₅P"}, {"series": "abstraction by a radical, as the reaction changes (crystal: In₀.₅Ga₀.₅P; face: (001)-2×2; cover of the other sites: H; at a surface P atom)", "what_changes": "the reaction", "here": "H(g) + H* → H₂(g)"}], "method": {"slab": "The slab has 7 atomic layers, and was built at the weighted mean of the r²SCAN+rVV10 lattice constants of GaP and InP. Its atoms are in one fixed random arrangement, apart from the site's, and other arrangements would give other values. Its lowest two layers are held, as is the underside's ending of H on three dangling bonds in four. The top's reconstruction and cover were chosen, and weren't tested against others. For this record DFT relaxed all but the 28 held atoms of the slab's 72 (Ga₁₂In₁₂P₃₂H₁₆), in a periodic cell of 11.32 by 11.32 Å at 90° (1.28 nm²) that is 27.5 Å high.", "dft": "Plane-wave PAW DFT in our DFT code, with a cutoff of 510 eV (around which the plane waves fade out), a 2×2 mesh of k-points shifted from Γ by 0.5 and 0.5 of a step, Gaussian smearing of 0.02 eV and a dipole correction. Each gas is one molecule in a box, at the same cutoff. Structures were converged on r²SCAN+rVV10's own forces, to 0.03 eV/Å unless a doubt says otherwise, by our optimiser, in which a learned potential only chooses the next point. Each energy is then a single point with a search for lower electronic states, magnetic ones included. The values in HSE06-D3(BJ), rev-vdW-DF2 and RPBE are such single points on r²SCAN+rVV10's structures, and not those methods' own minima or saddles. RPBE has no dispersion term, so can put a state that dispersion binds, as it does a large adsorbed molecule, far too high.", "search": "Paths were searched with the potential PET-MAD (PET-MAD-S 1.6, learned from r²SCAN without spin), with D3(BJ) added. From 1 choice of reacting atoms it relaxed 292 poses with the bonds half made, tried to climb from 11 of them to saddles, and drove the bonds from 30 other starts, and found 35 paths, repeats included. 3 of the lowest paths were then tried in DFT. A path, or another reaction altogether, may exist.", "zero_point_terms": "They are harmonic, from the vibrations of 6 atoms at and around the reacting bonds, with all the others held. Each is for r²SCAN+rVV10's own states, and needn't suit a method whose value is between others.", "warnings": "The optimiser's points go through the program's interface for dynamics, which can warn of a trajectory's energy whenever the search jumps to an unrelated structure. A real change of electronic state at a given structure shows against its single point, and is then listed as a doubt."}, "known_errors": ["This sort of step missed our check against measurements. Against 3 measured activation energies for an H atom to take hydrogen from silicon or diamond, with zero-point terms added and the lowest of our mechanisms for each, r²SCAN+rVV10 was off by 0.15 eV on average (131% of their mean size), and too low in each. Most of that error is diamond's, as silicon has almost no barrier.", "In 94 random steps of this kind, a second search with two to four times the tries found a path more than 0.1 eV lower, or one with no barrier, in 6, where barriers averaged 1.0 eV. Six slower ones hadn't ended, and neither search can find a mechanism that wasn't among its routes.", "On our structures, mostly of non-metals, VASP's single points repeated 133 of r²SCAN+rVV10's barriers to 0.008 eV on average (1% of their mean size), and 159 reaction energies to 0.012 eV (1%). A finer k-mesh moved such values by under 0.01 eV on average (under 1%), and by 0.17 eV at most.", "Energies are electronic ones, extrapolated to no smearing, with no zero-point, thermal or entropy terms and no spin–orbit coupling. They hold for this slab and coverage, and the slab's size wasn't varied for this case."], "doubts": ["Some of these results are doubtful; see the notes after them."], "reacting_bonds": {"where_the_product's_search_began": "the radical bonds to the H atom", "bonds_to_form": ["H73–H71"], "bonds_to_break": ["P4–H71"]}, "outcome": "No path for this step was found, so the barrier is unknown. One search ended thus: “It reacted in another way first.” The product is the lowest that a separate search with the potential found, relaxed by DFT.", "values": [{"quantity": "barrier", "definition": "No path was found.", "eV": null}, {"quantity": "adsorption energy, with the surface already a radical", "definition": "The energy of the adsorbed complex less that of the reactants apart. In that state the surface already has unpaired spins, so the gas isn't merely adsorbed. Only places near the reacting sites were searched.", "eV": {"r²SCAN+rVV10": -0.82, "HSE06-D3(BJ)": -0.58, "rev-vdW-DF2": -1.01, "RPBE": -0.74}, "agreement": "The slab's 3 methods with dispersion agree on the sign, and span 0.43 eV, or 52% of r²SCAN+rVV10's value. RPBE, without dispersion, has the same sign as r²SCAN+rVV10.", "zero_point_term_to_add_eV": {"r²SCAN+rVV10": 0.14}}, {"quantity": "reaction energy", "definition": "The energy of the products apart less that of the reactants apart. It's negative where the step releases energy.", "eV": {"r²SCAN+rVV10": -1.35, "HSE06-D3(BJ)": -1.15, "rev-vdW-DF2": -1.49, "RPBE": -1.4}, "agreement": "The slab's 3 methods with dispersion agree on the sign, and span 0.34 eV, or 25% of r²SCAN+rVV10's value. RPBE, without dispersion, has the same sign as r²SCAN+rVV10.", "zero_point_term_to_add_eV": {"r²SCAN+rVV10": 0.04}}], "states": {"about": "All of these are r²SCAN+rVV10's, unless a key names another method. An atom's number is its place in the cell, and a bonded neighbour is any atom within about 1.3 times the sum of the covalent radii, which at a saddle can be a mere contact. Energies count from the surface before the step, with any arriving gas far away. Stiff vibrations are the harmonic ones above 1300 cm⁻¹, of the atoms around the reacting bonds alone. Bader's charges are left out where their basins were doubtful, and on a slab with covalent bonds between like atoms, where their signs can mislead. Löwdin's are on another scale, and are too positive by the electrons that their orbitals miss, as their mean shows. Atoms' moments are Hirshfeld's. A slab's gap and edges are those of the whole thin slab at its k-points, surface states and underside included, so they aren't the material's own. Those points omit Γ, so they can overstate even the slab's gap, and serve only to compare states. Where a molecule has no bound empty level, its LUMO is a state of its box. The dipole is the whole cell's, and is positive where its positive end is on top.", "in_order": [{"state": "the surface before the step", "is": "a minimum", "lengths_Å": {"P4–H71": 1.41}, "stiff_vibrations_per_cm": [2398], "bonded_neighbours_Å": {"P4": "H71 1.41, P5 2.23, Ga12 2.43, In14 2.59", "H71": "P4 1.41"}, "loewdin_charges_e": {"P4": 0.12, "H71": 0.06, "mean of all atoms": 0.03}, "gap_eV": {"r²SCAN+rVV10": 1.76, "HSE06-D3(BJ)": 2.25}, "band_edges_from_the_vacuum_eV": {"r²SCAN+rVV10": {"highest_filled": -5.1, "lowest_empty": -3.34}, "HSE06-D3(BJ)": {"highest_filled": -5.35, "lowest_empty": -3.1}}, "dipole_e_Å": -0.21}, {"state": "the arriving gas", "is": "an atom of H", "bonded_neighbours_Å": {"H73": "none"}, "loewdin_charges_e": {"H73": 0.0, "mean of all atoms": 0.0}, "moments_muB": {"molecule": 1.0, "H73": 1.0}}, {"state": "the adsorbed complex", "is": "a minimum off the path, the lowest that was found with the gas whole, which may lie at another site", "energy_eV": -0.82, "lengths_Å": {"H73–In14": 1.77, "H73–P6": 2.96}, "stiff_vibrations_per_cm": [1546, 2403], "bonded_neighbours_Å": {"P6": "P8 2.19, In15 2.57, In14 2.74", "In14": "H73 1.77, P4 2.60, P20 2.63, P22 2.67, P6 2.74", "H73": "In14 1.77"}, "loewdin_charges_e": {"P6": -0.13, "In14": 0.27, "H73": -0.12, "mean of all atoms": 0.03}, "moments_muB": {"cell": 1.0, "P6": 0.32}, "gap_eV": {"r²SCAN+rVV10": 0.3, "HSE06-D3(BJ)": 0.65}, "dipole_e_Å": -0.26, "other_bonds_since_the_reactants": "In14–H73 formed"}, {"state": "the surface after the step", "is": "a minimum", "bonded_neighbours_Å": {"P4": "P5 2.14, Ga12 2.40, In14 2.56"}, "loewdin_charges_e": {"P4": -0.03, "mean of all atoms": 0.03}, "moments_muB": {"cell": 1.0, "P4": 0.4, "P5": 0.26}, "gap_eV": {"r²SCAN+rVV10": 0.69, "HSE06-D3(BJ)": 1.14}, "band_edges_from_the_vacuum_eV": {"r²SCAN+rVV10": {"highest_filled": -5.16, "lowest_empty": -4.47}, "HSE06-D3(BJ)": {"highest_filled": -5.4, "lowest_empty": -4.26}}, "dipole_e_Å": -0.28}, {"state": "the leaving gas", "is": "a molecule of H₂", "lengths_Å": {"H73–H71": 0.74}, "stiff_vibrations_per_cm": [4433], "bonded_neighbours_Å": {"H71": "H73 0.74", "H73": "H71 0.74"}, "loewdin_charges_e": {"H71": 0.04, "H73": 0.04, "mean of all atoms": 0.04}, "homo_lumo_gap_eV": {"r²SCAN+rVV10": 10.91, "HSE06-D3(BJ)": 11.49}}]}, "structures": {"about": "Positions in Å of the reacting groups and the atoms that hold them, with the vacuum along +z. The slab is periodic in its plane, so two bonded atoms may be printed a cell apart. The minima and saddles are r²SCAN+rVV10's.", "the surface before the step": "P4 6.30 4.95 15.08; P5 4.80 6.58 15.27; Ga12 5.46 2.98 13.93; In14 8.46 5.97 14.08; H71 6.51 4.58 16.43", "the surface after the step": "P4 6.33 4.93 15.12; P5 4.88 6.50 15.09; Ga12 5.48 3.00 13.97; In14 8.44 5.96 14.11"}, "notes_on_the_results": {"doubts": ["In the adsorbed complex the surface's own atoms have moments of 0.9 μB in all, where they had almost none. So an electron has already passed, or a bond has opened, and any value that counts from that state isn't from the unreacted gas."]}, "run_times": ["relaxations with the learned potential PET-MAD and D3(BJ) (72 atoms): 20 s on 8 vCPUs (AMD EPYC).", "search for the step's paths with the learned potential PET-MAD and D3(BJ), 2 runs (73 atoms): 635 to 1,631 s each on 16 vCPUs (AMD EPYC).", "r²SCAN+rVV10 relaxation in our DFT code, with the learned potential PET-MAD choosing the steps, 6 runs (71 to 73 atoms): 30 to 309 s each on 16 vCPUs (AMD EPYC).", "r²SCAN+rVV10 single point in our DFT code, with a search for lower electronic states, 6 runs (71 to 73 atoms): 65 to 289 s each on 16 vCPUs (AMD EPYC, Intel Xeon).", "r²SCAN+rVV10 relaxation of a molecule in our DFT code, with the learned potential PET-MAD choosing the steps, 3 runs (1 to 2 atoms): 19 to 43 s each on 8 vCPUs (AMD EPYC, Intel Xeon).", "r²SCAN+rVV10 single point of a molecule in our DFT code, with a search for lower electronic states, 3 runs (1 to 2 atoms): 27 to 52 s each on 8 vCPUs (AMD EPYC, Intel Xeon).", "r²SCAN+rVV10 search for saddles and their ends in our DFT code, with the learned potential PET-MAD choosing the steps, 3 runs (73 atoms): 3,811 to 14,373 s each on 16 vCPUs (Intel Xeon, Intel Xeon 6975P-C).", "search for the lowest product with the learned potential PET-MAD and D3(BJ), 2 runs (73 atoms): 44 to 65 s each on 16 vCPUs (AMD EPYC).", "rev-vdW-DF2 single point of a molecule in our DFT code, with a search for lower electronic states, 3 runs (1 to 2 atoms): 10 to 16 s each on 8 vCPUs (AMD EPYC, Intel Xeon).", "RPBE single point of a molecule in our DFT code, with a search for lower electronic states, 3 runs (1 to 2 atoms): 7 to 20 s each on 8 vCPUs (AMD EPYC, Intel Xeon).", "HSE06-D3(BJ) single point of a molecule in our DFT code, with a search for lower electronic states, 3 runs (1 to 2 atoms): 8 to 17 s each on 8 vCPUs (AMD EPYC, Intel Xeon).", "rev-vdW-DF2 single point in our DFT code, with a search for lower electronic states, 6 runs (71 to 73 atoms): 47 to 245 s each on 16 vCPUs (AMD EPYC, Intel Xeon).", "RPBE single point in our DFT code, with a search for lower electronic states, 6 runs (71 to 73 atoms): 35 to 193 s each on 16 vCPUs (AMD EPYC, Intel Xeon).", "HSE06-D3(BJ) single point in our DFT code, with a search for lower electronic states, 2 runs (72 atoms): 19 to 24 s each on one H200.", "HSE06-D3(BJ) single point in our DFT code, with a search for lower electronic states (71 atoms): 856 s on 16 vCPUs (Intel Xeon).", "r²SCAN+rVV10 force constants by finite differences in our DFT code, 6 runs (71 to 73 atoms): 246 to 2,494 s each on 16 vCPUs (AMD EPYC, Intel Xeon).", "r²SCAN+rVV10 force constants by finite differences in our DFT code, 3 runs (1 to 2 atoms): 24 to 34 s each on 8 vCPUs (AMD EPYC, Intel Xeon).", "HSE06-D3(BJ) single point in our DFT code, with a search for lower electronic states, 3 runs (71 to 73 atoms): 19 to 25 s each on one H100."]}